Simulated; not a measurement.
{"formula": "YTaO4", "space_group": "I4_1/a", "property": "surface energy and band edges", "of": {"face": "(1 0 1)", "termination": "O, with Y at 0.09 Å beneath it as cut"}, "method": {"name": "r²SCAN on a slab, with HSE06 for the band edges that are marked so", "program": "dft", "known_error": "In our tests on ten faces, ionisation energies were on average 0.4 eV off in HSE06 and 0.8 in r²SCAN, and up to 1.1 and 1.7 too low (MgO), and seven faces' affinities 0.3 and 0.4 eV off on average, and up to 0.9 and 1.2; the surface energy is untested."}, "notes": ["The band edges are the crystal's own, and leave out the face's states in the gap.", "The cut breaks 19.0 Y–O (2.34 to 2.37 Å) bonds per nm², for the two new faces together.", "The slab is bare and stoichiometric. A learned potential (PET-OMat) chose its cut and starting positions, from which r²SCAN relaxed it, with its middle held. A reconstruction may have been missed.", "The values leave out spin–orbit coupling.", "The remaining notes are on the crystal's structure and ground state.", "In a wide-gap oxide of Ti, V, Nb, Ta, Mo or W, the gap in r²SCAN is typically 0 to 15% below the measured edge of absorption, by our tests."], "caution": "Some of these results are doubtful; see the notes after them.", "values": {"surface_energy_J_per_m2": 1.21, "ionisation_energy_eV": 5.76, "electron_affinity_eV": 0.8, "ionisation_energy_hse06_eV": 6.46, "electron_affinity_hse06_eV": 0.37, "gap_at_face_eV": 4.68, "empty_surface_states_below_conduction_bottom_eV": 0.29, "tensile_surface_stress_averaged_over_directions_N_per_m": 3.0, "outer_atoms_move_out_from_slab_middle_A": {"O": 0.06}}, "structure": {"origin_choice": 2, "cell": {"a": 5.198, "c": 10.96}, "sites": [["Y", "4a", 0, 0.25, 0.125], ["Ta", "4b", 0, 0.25, 0.625], ["O", "16f", 0.1793, 0.0015, 0.7156]], "relaxed_in": "r²SCAN", "starting_structure": "a guess, made by putting other elements into another crystal's structure, and relaxing or resizing it with learned potentials", "slab": {"atoms": 60, "thickness_A": 23.5, "surface_cell": {"a": 5.2, "b": 6.6, "gamma": 113.2}}}, "ground_state": {"method": "r²SCAN", "program": "dft", "energy_above_hull_meV_per_atom": 15, "magnetic_order": "none"}, "notes_on_the_results": {"notes": ["The lowest of the face's empty states lies only 1.08 eV under the vacuum level, and so may reach well outside the face.", "The surface stress isn't converged with thickness: a thinner slab gives 3.6 N/m.", "The remaining notes are on the crystal's structure and ground state.", "The crystal lies 15 meV per atom above another structure of this formula, a measured one (COD 1535553) in space group P2/c."]}, "run_times": {"this_property": ["The learned potential PET-OMat, first guess at the structure, which DFT may not use (12 atoms): 11 s on 4 vCPUs (AMD EPYC).", "The learned potential PET-OMat, screening and relaxations of candidate slabs, 3 runs (at most 128 atoms): from 88 s (1 face) to 12 min (13 faces) on 16 vCPUs (AMD EPYC), summing to 16 min.", "r²SCAN relaxation in a fixed cell, 6 runs (cell with vacuum): from 9 s (24 atoms, 16 k-points, 5 steps) to 38 s (60 atoms, 12 k-points, 7 steps) on 16 vCPUs (AMD EPYC), summing to 2.5 min.", "r²SCAN single point, 6 runs: from 11 s (12 atoms, 80 k-points) to 25 s (24 atoms, 16 k-points, cell with vacuum) on 4 vCPUs (AMD EPYC), summing to 98 s.", "r²SCAN single point, 6 runs (cell with vacuum): from 10 s (48 atoms, 4 k-points) to 28 s (72 atoms, 12 k-points) on 16 vCPUs (AMD EPYC), summing to 1.8 min.", "r²SCAN single point with band energies, 3 runs (cell with vacuum): from 22 s (36 atoms, 16 k-points, bands at 38 k-points) to 53 s (72 atoms, 12 k-points, bands at 20 k-points) on 16 vCPUs (AMD EPYC), summing to 2.0 min.", "r²SCAN single point with band energies, 2 runs (12 atoms, bands at 1 k-point): 6 s (32 k-points) and 6 s (4×4×4 k-mesh) on 4 vCPUs (AMD EPYC).", "HSE06 single point with band energies (12 atoms, 32 k-points, bands at 4 k-points): 9 s on 16 vCPUs (AMD EPYC).", "HSE06 single point, 3 runs (cell with vacuum): from 19 s (24 atoms, 9 k-points) to 61 s (48 atoms, 4 k-points) on 16 vCPUs (AMD EPYC), summing to 2.0 min.", "Together these used 6.8 vCPU-hours.", "These runs were for 3 cuts of its faces together."]}}